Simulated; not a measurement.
{"series": "A lone S atom going under conductors' faces", "what_changes": "the face", "about": "These values are gathered from the members' own records, and the series may have further members that aren't given here. A pair of members is compared in the methods that have both. The methods disagree on it if two put it in opposite orders, each by more than any stated margin, and it's otherwise too close to tell if one is within that margin. Signs are counted likewise. A percentage is null where the mean size is within the margin. Agreement between methods doesn't show that they're right.", "quantities": [{"quantity": "the shallow state's energy over that on the face, in eV", "methods_and_checks": ["Plane-wave PAW DFT in VASP 6.6.1, with its usual datasets at 450 eV. rev-vdW-DF2 made the structures, from the proposals of the learned potential PET-MAD. RPBE, BEEF-vdW and r²SCAN+rVV10 are single points on those, with all lengths scaled to each one's own lattice. The face is an ideal one, in a small cell with no other defect, and energies are electronic unless they say otherwise. The shallow zone is the first 2 to 3 Å under the face, and the deep one the next as many. The values are for one atom going under, while any others stay on the face. Our check against measurements, mostly quoted ones, had only lone atoms in pure metals, with no halogen and only two on a lattice site. It added the interstitials' zero-point energies. For the deepest H's energy against the enthalpy of solution in the bulk, in 14 cases (H), rev-vdW-DF2 was off by a mean 0.11 eV (24% of their mean size), and by 21% in the changes between them, which met our mark. The first figure is 42% in RPBE, 52% in BEEF-vdW and 23% in r²SCAN+rVV10. For the face's state against the deepest, beside the enthalpy of segregation, in 15 cases (C, S, Si and H), rev-vdW-DF2 was off by a mean 0.29 eV (23% of their mean size), and by 56% in the changes between them, which missed our mark. The first figure is 25% in RPBE, 25% in BEEF-vdW and 30% in r²SCAN+rVV10. Those on a lattice site were off by 0.70 eV (50%) and 0.75 eV (79%), against measurements that we had marked beforehand as weak. For the barriers against measured ones, most of which are of diffusion in the bulk and were set beside the inner hop's, in 15 cases (C, H, N and O), rev-vdW-DF2 was off by a mean 0.24 eV (18% of their mean size), and by 34% in the changes between them, which missed our mark. The first figure is 17% in RPBE, 19% in BEEF-vdW and 19% in r²SCAN+rVV10."], "members": [{"member": "Al(111)", "note": "The shallow state has one of the film's atoms 1.3 Å off its site, so its energy includes that rearrangement. The deep state has one of the film's atoms 1.3 Å off its site, so its energy includes that rearrangement.", "rev-vdW-DF2": 2.0, "RPBE": 2.36, "BEEF-vdW": 2.39, "r²SCAN+rVV10": 2.65}, {"member": "Al₃Sc(111)", "note": "The shallow state isn't the lowest that was found. A structure with one of the film's atoms moved by over 1.5 Å lies 1.15 eV lower, in rev-vdW-DF2 on the structures' mesh, and such structures weren't sought for themselves. The deep state isn't the lowest that was found. A structure with one of the film's atoms moved by over 1.5 Å lies 1.53 eV lower, in rev-vdW-DF2 on the structures' mesh, and such structures weren't sought for themselves.", "rev-vdW-DF2": 2.4, "RPBE": 2.68, "BEEF-vdW": 2.76, "r²SCAN+rVV10": 2.86}, {"member": "C49-TiSi₂(021)", "note": "The shallow state has one of the film's atoms 1.2 Å off its site, so its energy includes that rearrangement. The shallow state isn't the lowest that was found. A structure with one of the film's atoms moved by over 1.5 Å lies 2.64 eV lower, in rev-vdW-DF2 on the structures' mesh, and such structures weren't sought for themselves. The deep state isn't the lowest that was found. A structure with one of the film's atoms moved by over 1.5 Å lies 3.66 eV lower, in rev-vdW-DF2 on the structures' mesh, and such structures weren't sought for themselves.", "rev-vdW-DF2": 4.5, "RPBE": 4.59, "BEEF-vdW": 4.78, "r²SCAN+rVV10": 4.85}, {"member": "C54-TiSi₂(111)", "note": "The shallow state has one of the film's atoms 1.3 Å off its site, so its energy includes that rearrangement. The shallow state isn't the lowest that was found. A structure with one of the film's atoms moved by over 1.5 Å lies 0.73 eV lower, in rev-vdW-DF2 on the structures' mesh, and such structures weren't sought for themselves. The deep state isn't the lowest that was found. A structure with one of the film's atoms moved by over 1.5 Å lies 3.65 eV lower, in rev-vdW-DF2 on the structures' mesh, and such structures weren't sought for themselves.", "rev-vdW-DF2": 3.05, "RPBE": 3.29, "BEEF-vdW": 3.37, "r²SCAN+rVV10": 3.35}, {"member": "CoSi₂(111)", "note": "The shallow state isn't the lowest that was found. A structure with one of the film's atoms moved by over 1.5 Å lies 2.14 eV lower, in rev-vdW-DF2 on the structures' mesh, and such structures weren't sought for themselves. The deep state isn't the lowest that was found. A structure with one of the film's atoms moved by over 1.5 Å lies 1.70 eV lower, in rev-vdW-DF2 on the structures' mesh, and such structures weren't sought for themselves. The top before the shallow state isn't on PET-MAD's lowest route, which gave none in DFT, so it may be too high. Its highest saddle lay under one of the two states.", "rev-vdW-DF2": 4.29, "RPBE": 4.4, "BEEF-vdW": 4.37, "r²SCAN+rVV10": 4.86}, {"member": "Ir(111)", "note": "The shallow state isn't the lowest that was found. A structure with one of the film's atoms moved by over 1.5 Å lies 0.29 eV lower, in rev-vdW-DF2 on the structures' mesh, and such structures weren't sought for themselves. The deep state has one of the film's atoms 1.4 Å off its site, so its energy includes that rearrangement.", "rev-vdW-DF2": 4.28, "RPBE": 4.1, "BEEF-vdW": 4.04, "r²SCAN+rVV10": 4.35}, {"member": "Ir(211)", "note": "The shallow state has one of the film's atoms 1.3 Å off its site, so its energy includes that rearrangement. The deep state isn't the lowest that was found. A structure with one of the film's atoms moved by over 1.5 Å lies 1.17 eV lower, in rev-vdW-DF2 on the structures' mesh, and such structures weren't sought for themselves.", "rev-vdW-DF2": 4.07, "RPBE": 3.99, "BEEF-vdW": 3.99, "r²SCAN+rVV10": 4.08}, {"member": "IrSi(011)", "note": "The shallow state isn't the lowest that was found. A structure with one of the film's atoms moved by over 1.5 Å lies 1.47 eV lower, in rev-vdW-DF2 on the structures' mesh, and such structures weren't sought for themselves. The deep state has a whole plane of the film shifted sideways by 0.4 Å, so its energy may depend on the slab's size. The top before the shallow state has a whole plane of the film shifted sideways by 0.4 Å, so its energy may depend on the slab's size. The top before the shallow state may be too high, as another route couldn't be settled in DFT. Its proposed saddle didn't converge. The top before the deep state has a whole plane of the film shifted sideways by 0.4 Å, so its energy may depend on the slab's size.", "rev-vdW-DF2": 3.81, "RPBE": 3.8, "BEEF-vdW": 3.93, "r²SCAN+rVV10": 4.09}, {"member": "MnP-type RhSi(011)", "note": "The shallow state isn't the lowest that was found. A structure with one of the film's atoms moved by over 1.5 Å lies 2.17 eV lower, in rev-vdW-DF2 on the structures' mesh, and such structures weren't sought for themselves. The deep state has a whole plane of the film shifted sideways by 0.5 Å, so its energy may depend on the slab's size. The top before the shallow state is mainly a motion of other atoms than the one that goes in, so its prefactors are rough. The top before the deep state has a whole plane of the film shifted sideways by 0.5 Å, so its energy may depend on the slab's size. The top before the deep state may be too high, as another route couldn't be settled in DFT. Its proposed saddle didn't converge. The top before the deep state is mainly a motion of other atoms than the one that goes in, so its prefactors are rough.", "rev-vdW-DF2": 3.68, "RPBE": 3.69, "BEEF-vdW": 3.76, "r²SCAN+rVV10": 4.0}, {"member": "Mo₃Si(110)", "note": "The shallow state has one of the film's atoms 1.5 Å off its site, so its energy includes that rearrangement. The shallow state isn't the lowest that was found. A structure with one of the film's atoms moved by over 1.5 Å lies 0.83 eV lower, in rev-vdW-DF2 on the structures' mesh, and such structures weren't sought for themselves. The deep state isn't the lowest that was found. A structure with one of the film's atoms moved by over 1.5 Å lies 1.36 eV lower, in rev-vdW-DF2 on the structures' mesh, and such structures weren't sought for themselves.", "rev-vdW-DF2": 4.44, "RPBE": 4.52, "BEEF-vdW": 4.52, "r²SCAN+rVV10": 4.78}, {"member": "Nb(110)", "note": "The shallow state has one of the film's atoms 1.3 Å off its site, so its energy includes that rearrangement.", "rev-vdW-DF2": 2.53, "RPBE": 2.56, "BEEF-vdW": 2.63, "r²SCAN+rVV10": 2.45}, {"member": "NbSi₂(10-12)", "note": "The shallow state has one of the film's atoms 1.2 Å off its site, so its energy includes that rearrangement. The shallow state isn't the lowest that was found. A structure with one of the film's atoms moved by over 1.5 Å lies 2.79 eV lower, in rev-vdW-DF2 on the structures' mesh, and such structures weren't sought for themselves. The deep state isn't the lowest that was found. A structure with one of the film's atoms moved by over 1.5 Å lies 3.57 eV lower, in rev-vdW-DF2 on the structures' mesh, and such structures weren't sought for themselves. The top before the shallow state may be too high, as another route couldn't be settled in DFT. Its proposed saddle didn't converge. The top before the shallow state is mainly a motion of other atoms than the one that goes in, so its prefactors are rough.", "rev-vdW-DF2": 4.98, "RPBE": 5.07, "BEEF-vdW": 5.23, "r²SCAN+rVV10": 5.36}, {"member": "NiSi(111)", "note": "The shallow state has a whole plane of the film shifted sideways by 0.3 Å, so its energy may depend on the slab's size. The shallow state isn't the lowest that was found. A structure with one of the film's atoms moved by over 1.5 Å lies 2.85 eV lower, in rev-vdW-DF2 on the structures' mesh, and such structures weren't sought for themselves. The deep state has one of the film's atoms 1.4 Å off its site, so its energy includes that rearrangement. The deep state isn't the lowest that was found. A structure with one of the film's atoms moved by over 1.5 Å lies 2.85 eV lower, in rev-vdW-DF2 on the structures' mesh, and such structures weren't sought for themselves. The top before the shallow state is mainly a motion of other atoms than the one that goes in, so its prefactors are rough.", "rev-vdW-DF2": 4.24, "RPBE": 4.26, "BEEF-vdW": 4.3, "r²SCAN+rVV10": 4.65}, {"member": "NiSi₂(111)", "note": "The shallow state has one of the film's atoms 1.5 Å off its site, so its energy includes that rearrangement. The shallow state isn't the lowest that was found. A structure with one of the film's atoms moved by over 1.5 Å lies 0.84 eV lower, in rev-vdW-DF2 on the structures' mesh, and such structures weren't sought for themselves. The deep state has a whole plane of the film shifted sideways by 0.3 Å, so its energy may depend on the slab's size. The top before the deep state has a whole plane of the film shifted sideways by 0.4 Å, so its energy may depend on the slab's size.", "rev-vdW-DF2": 3.75, "RPBE": 3.8, "BEEF-vdW": 3.77, "r²SCAN+rVV10": 4.46}, {"member": "Pd(111)", "note": "The shallow state has one of the film's atoms 1.4 Å off its site, so its energy includes that rearrangement.", "rev-vdW-DF2": 1.28, "RPBE": 1.14, "BEEF-vdW": 1.03, "r²SCAN+rVV10": 1.28}, {"member": "Pt(111)", "note": "The deep state isn't the lowest that was found. A structure with whole planes of the film slid sideways lies 0.60 eV lower, in rev-vdW-DF2 on the structures' mesh, and such structures weren't sought for themselves.", "rev-vdW-DF2": 2.83, "RPBE": 2.66, "BEEF-vdW": 2.54, "r²SCAN+rVV10": 2.83}, {"member": "PtSi(011)", "note": "The shallow state has one of the film's atoms 1.2 Å off its site, so its energy includes that rearrangement. The shallow state isn't the lowest that was found. A structure with one of the film's atoms moved by over 1.5 Å lies 0.85 eV lower, in rev-vdW-DF2 on the structures' mesh, and such structures weren't sought for themselves. The deep state isn't the lowest that was found. A structure with one of the film's atoms moved by over 1.5 Å lies 0.18 eV lower, in rev-vdW-DF2 on the structures' mesh, and such structures weren't sought for themselves.", "rev-vdW-DF2": 3.84, "RPBE": 3.97, "BEEF-vdW": 3.94, "r²SCAN+rVV10": 4.34}, {"member": "Rh(110)", "note": "The shallow state has one of the film's atoms 1.4 Å off its site, so its energy includes that rearrangement. The deep state isn't the lowest that was found. A structure with one of the film's atoms moved by over 1.5 Å lies 0.64 eV lower, in rev-vdW-DF2 on the structures' mesh, and such structures weren't sought for themselves.", "rev-vdW-DF2": 3.32, "RPBE": 3.11, "BEEF-vdW": 3.04, "r²SCAN+rVV10": 3.4}, {"member": "Rh(111)", "note": "The shallow state has one of the film's atoms 1.5 Å off its site, so its energy includes that rearrangement. The top before the deep state is mainly a motion of other atoms than the one that goes in, so its prefactors are rough.", "rev-vdW-DF2": 2.46, "RPBE": 2.32, "BEEF-vdW": 2.23, "r²SCAN+rVV10": 2.5}, {"member": "Rh(211)", "note": "The shallow state has one of the film's atoms 1.5 Å off its site, so its energy includes that rearrangement. The deep state isn't the lowest that was found. A structure with one of the film's atoms moved by over 1.5 Å lies 0.31 eV lower, in rev-vdW-DF2 on the structures' mesh, and such structures weren't sought for themselves. The top before the shallow state is mainly a motion of other atoms than the one that goes in, so its prefactors are rough.", "rev-vdW-DF2": 2.69, "RPBE": 2.44, "BEEF-vdW": 2.37, "r²SCAN+rVV10": 2.72}, {"member": "Ru(10-15)", "note": "The shallow state has one of the film's atoms 1.5 Å off its site, so its energy includes that rearrangement. The shallow state isn't the lowest that was found. A structure with one of the film's atoms moved by over 1.5 Å lies 0.80 eV lower, in rev-vdW-DF2 on the structures' mesh, and such structures weren't sought for themselves. The deep state has one of the film's atoms 1.4 Å off its site, so its energy includes that rearrangement. The deep state isn't the lowest that was found. A structure with one of the film's atoms moved by over 1.5 Å lies 1.49 eV lower, in rev-vdW-DF2 on the structures' mesh, and such structures weren't sought for themselves.", "rev-vdW-DF2": 4.05, "RPBE": 3.98, "BEEF-vdW": 3.92, "r²SCAN+rVV10": 4.21}, {"member": "RuAl(100)", "note": "The shallow state has one of the film's atoms 1.4 Å off its site, so its energy includes that rearrangement. The shallow state isn't the lowest that was found. A structure with one of the film's atoms moved by over 1.5 Å lies 1.85 eV lower, in rev-vdW-DF2 on the structures' mesh, and such structures weren't sought for themselves.", "rev-vdW-DF2": 4.05, "RPBE": 4.2, "BEEF-vdW": 4.24, "r²SCAN+rVV10": 4.45}, {"member": "RuAl(110)", "note": "The shallow state isn't the lowest that was found. A structure with one of the film's atoms moved by over 1.5 Å lies 3.37 eV lower, in rev-vdW-DF2 on the structures' mesh, and such structures weren't sought for themselves. The deep state isn't the lowest that was found. A structure with one of the film's atoms moved by over 1.5 Å lies 0.47 eV lower, in rev-vdW-DF2 on the structures' mesh, and such structures weren't sought for themselves.", "rev-vdW-DF2": 5.07, "RPBE": 5.08, "BEEF-vdW": 5.08, "r²SCAN+rVV10": 5.39}, {"member": "ScSi(010)", "note": "The shallow state may be a magnet, as its test with spin gave no usable energy. The shallow state isn't the lowest that was found. A structure with one of the film's atoms moved by over 1.5 Å lies 1.74 eV lower, in rev-vdW-DF2 on the structures' mesh, and such structures weren't sought for themselves. The deep state isn't the lowest that was found. A structure with one of the film's atoms moved by over 1.5 Å lies 1.34 eV lower, in rev-vdW-DF2 on the structures' mesh, and such structures weren't sought for themselves. The top before the shallow state may be a magnet, as its test with spin gave no usable energy. The top before the shallow state has a whole plane of the film shifted sideways by 0.3 Å, so its energy may depend on the slab's size. The top before the shallow state may be too high, as another route couldn't be settled in DFT. Its proposed saddle didn't converge. The top before the deep state has a whole plane of the film shifted sideways by 0.3 Å, so its energy may depend on the slab's size. The top before the deep state may be too high, as another route couldn't be settled in DFT. Its proposed saddle didn't converge.", "rev-vdW-DF2": 3.76, "RPBE": 3.87, "BEEF-vdW": 4.02, "r²SCAN+rVV10": 4.08}, {"member": "Ta(110)", "note": "The shallow state has one of the film's atoms 1.2 Å off its site, so its energy includes that rearrangement.", "rev-vdW-DF2": 3.11, "RPBE": 3.15, "BEEF-vdW": 3.26, "r²SCAN+rVV10": 3.09}, {"member": "TaSi₂(10-12)", "note": "The shallow state has one of the film's atoms 1.2 Å off its site, so its energy includes that rearrangement. The shallow state isn't the lowest that was found. A structure with one of the film's atoms moved by over 1.5 Å lies 2.71 eV lower, in rev-vdW-DF2 on the structures' mesh, and such structures weren't sought for themselves. The deep state has one of the film's atoms 1.2 Å off its site, so its energy includes that rearrangement. The deep state isn't the lowest that was found. A structure with one of the film's atoms moved by over 1.5 Å lies 3.77 eV lower, in rev-vdW-DF2 on the structures' mesh, and such structures weren't sought for themselves. The top before the shallow state may be too high, as another route couldn't be settled in DFT. Its proposed saddle didn't converge.", "rev-vdW-DF2": 5.35, "RPBE": 5.44, "BEEF-vdW": 5.64, "r²SCAN+rVV10": 5.78}, {"member": "Ti(0001)", "note": "The clean slab is 0.02 eV lower with spin in rev-vdW-DF2, with a moment of 5.1 μB. Every method's energy includes that gain, and the structure wasn't relaxed with it. The deep state is 0.02 eV lower with spin in rev-vdW-DF2, with a moment of 6.4 μB. Every method's energy includes that gain, and the structure wasn't relaxed with it. The top before the shallow state has a whole plane of the film shifted sideways by 0.3 Å, so its energy may depend on the slab's size. The top before the shallow state is mainly a motion of other atoms than the one that goes in, so its prefactors are rough.", "rev-vdW-DF2": 1.3, "RPBE": 1.61, "BEEF-vdW": 1.58, "r²SCAN+rVV10": 1.39}, {"member": "TiSi(210)", "note": "The shallow state isn't the lowest that was found. A structure with one of the film's atoms moved by over 1.5 Å lies 1.35 eV lower, in rev-vdW-DF2 on the structures' mesh, and such structures weren't sought for themselves. The deep state isn't the lowest that was found. A structure with one of the film's atoms moved by over 1.5 Å lies 1.89 eV lower, in rev-vdW-DF2 on the structures' mesh, and such structures weren't sought for themselves.", "rev-vdW-DF2": 3.58, "RPBE": 3.74, "BEEF-vdW": 3.88, "r²SCAN+rVV10": 3.96}, {"member": "Ti₅Si₃(0001)", "rev-vdW-DF2": 0.13, "RPBE": 0.49, "BEEF-vdW": 0.42, "r²SCAN+rVV10": 0.3}, {"member": "ZrSi₂(021)", "note": "The shallow state isn't the lowest that was found. A structure with one of the film's atoms moved by over 1.5 Å lies 2.00 eV lower, in rev-vdW-DF2 on the structures' mesh, and such structures weren't sought for themselves. The deep state isn't the lowest that was found. A structure with one of the film's atoms moved by over 1.5 Å lies 2.48 eV lower, in rev-vdW-DF2 on the structures' mesh, and such structures weren't sought for themselves. The top before the deep state isn't on PET-MAD's lowest route, which gave none in DFT, so it may be too high. The search hadn't ended after 170 DFT calculations.", "rev-vdW-DF2": 4.48, "RPBE": 4.49, "BEEF-vdW": 4.61, "r²SCAN+rVV10": 4.64}, {"member": "hexagonal MoSi₂(10-11)", "note": "The shallow state has one of the film's atoms 1.3 Å off its site, so its energy includes that rearrangement. The shallow state isn't the lowest that was found. A structure with one of the film's atoms moved by over 1.5 Å lies 3.43 eV lower, in rev-vdW-DF2 on the structures' mesh, and such structures weren't sought for themselves. The deep state isn't the lowest that was found. A structure with one of the film's atoms moved by over 1.5 Å lies 4.75 eV lower, in rev-vdW-DF2 on the structures' mesh, and such structures weren't sought for themselves. The top before the shallow state has a minimum on its inner side that lies 0.24 eV under that side's state, so the barrier from there is that much higher.", "rev-vdW-DF2": 5.13, "RPBE": 5.32, "BEEF-vdW": 5.41, "r²SCAN+rVV10": 5.57}, {"member": "tetragonal MoSi₂(112)", "note": "The shallow state isn't the lowest that was found. A structure with one of the film's atoms moved by over 1.5 Å lies 3.40 eV lower, in rev-vdW-DF2 on the structures' mesh, and such structures weren't sought for themselves. The deep state isn't the lowest that was found. A structure with one of the film's atoms moved by over 1.5 Å lies 4.09 eV lower, in rev-vdW-DF2 on the structures' mesh, and such structures weren't sought for themselves. The top before the shallow state is mainly a motion of other atoms than the one that goes in, so its prefactors are rough. The top before the deep state is mainly a motion of other atoms than the one that goes in, so its prefactors are rough.", "rev-vdW-DF2": 4.91, "RPBE": 5.15, "BEEF-vdW": 5.22, "r²SCAN+rVV10": 5.55}, {"member": "tetragonal WSi₂(112)", "note": "The shallow state isn't the lowest that was found. A structure with one of the film's atoms moved by over 1.5 Å lies 2.88 eV lower, in rev-vdW-DF2 on the structures' mesh, and such structures weren't sought for themselves. The deep state isn't the lowest that was found. A structure with one of the film's atoms moved by over 1.5 Å lies 4.26 eV lower, in rev-vdW-DF2 on the structures' mesh, and such structures weren't sought for themselves. The top before the deep state isn't on PET-MAD's lowest route, which gave none in DFT, so it may be too high. The path has a hump, at which no saddle was found.", "rev-vdW-DF2": 5.08, "RPBE": 5.32, "BEEF-vdW": 5.41, "r²SCAN+rVV10": 5.74}, {"member": "γ-TiAl(110)", "note": "The shallow state isn't the lowest that was found. A structure with one of the film's atoms moved by over 1.5 Å lies 0.06 eV lower, in rev-vdW-DF2 on the structures' mesh, and such structures weren't sought for themselves. The deep state isn't the lowest that was found. A structure with one of the film's atoms moved by over 1.5 Å lies 0.59 eV lower, in rev-vdW-DF2 on the structures' mesh, and such structures weren't sought for themselves.", "rev-vdW-DF2": 2.19, "RPBE": 2.32, "BEEF-vdW": 2.43, "r²SCAN+rVV10": 2.41}, {"member": "δ-Ni₂Si(100)", "note": "The clean slab may be a magnet, as its test with spin gave no usable energy. The shallow state has one of the film's atoms 1.4 Å off its site, so its energy includes that rearrangement. The deep state has one of the film's atoms 1.2 Å off its site, so its energy includes that rearrangement. The deep state isn't the lowest that was found. A structure with one of the film's atoms moved by over 1.5 Å lies 2.81 eV lower, in rev-vdW-DF2 on the structures' mesh, and such structures weren't sought for themselves.", "rev-vdW-DF2": 2.44, "RPBE": 2.65, "BEEF-vdW": 2.6, "r²SCAN+rVV10": 2.73}], "agreement": {"margin": 0.05, "all methods": {"on_each_member's_sign": {"agree": 35, "disagree": 0}, "on_each_pair's_order": {"agree": 528, "disagree": 37, "too_close_to_tell": 30}}, "RPBE against rev-vdW-DF2": {"on_each_member's_sign": {"agree": 35, "disagree": 0}, "on_each_pair's_order": {"agree": 557, "disagree": 11, "too_close_to_tell": 27}, "mean_difference": 0.0711, "mean_absolute_difference_as_percent_of_the_mean_size": 4.1, "mean_absolute_difference_in_changes_between_members_as_percent_of_their_mean_size": 13.2}, "BEEF-vdW against rev-vdW-DF2": {"on_each_member's_sign": {"agree": 35, "disagree": 0}, "on_each_pair's_order": {"agree": 545, "disagree": 21, "too_close_to_tell": 29}, "mean_difference": 0.104, "mean_absolute_difference_as_percent_of_the_mean_size": 5.9, "mean_absolute_difference_in_changes_between_members_as_percent_of_their_mean_size": 16.9}, "r²SCAN+rVV10 against rev-vdW-DF2": {"on_each_member's_sign": {"agree": 35, "disagree": 0}, "on_each_pair's_order": {"agree": 544, "disagree": 20, "too_close_to_tell": 31}, "mean_difference": 0.288, "mean_absolute_difference_as_percent_of_the_mean_size": 8.4, "mean_absolute_difference_in_changes_between_members_as_percent_of_their_mean_size": 18.0}}}, {"quantity": "the deep state's energy over that on the face, in eV", "methods_and_checks": ["Plane-wave PAW DFT in VASP 6.6.1, with its usual datasets at 450 eV. rev-vdW-DF2 made the structures, from the proposals of the learned potential PET-MAD. RPBE, BEEF-vdW and r²SCAN+rVV10 are single points on those, with all lengths scaled to each one's own lattice. The face is an ideal one, in a small cell with no other defect, and energies are electronic unless they say otherwise. The shallow zone is the first 2 to 3 Å under the face, and the deep one the next as many. The values are for one atom going under, while any others stay on the face. Our check against measurements, mostly quoted ones, had only lone atoms in pure metals, with no halogen and only two on a lattice site. It added the interstitials' zero-point energies. For the deepest H's energy against the enthalpy of solution in the bulk, in 14 cases (H), rev-vdW-DF2 was off by a mean 0.11 eV (24% of their mean size), and by 21% in the changes between them, which met our mark. The first figure is 42% in RPBE, 52% in BEEF-vdW and 23% in r²SCAN+rVV10. For the face's state against the deepest, beside the enthalpy of segregation, in 15 cases (C, S, Si and H), rev-vdW-DF2 was off by a mean 0.29 eV (23% of their mean size), and by 56% in the changes between them, which missed our mark. The first figure is 25% in RPBE, 25% in BEEF-vdW and 30% in r²SCAN+rVV10. Those on a lattice site were off by 0.70 eV (50%) and 0.75 eV (79%), against measurements that we had marked beforehand as weak. For the barriers against measured ones, most of which are of diffusion in the bulk and were set beside the inner hop's, in 15 cases (C, H, N and O), rev-vdW-DF2 was off by a mean 0.24 eV (18% of their mean size), and by 34% in the changes between them, which missed our mark. The first figure is 17% in RPBE, 19% in BEEF-vdW and 19% in r²SCAN+rVV10."], "members": [{"member": "Al(111)", "note": "The shallow state has one of the film's atoms 1.3 Å off its site, so its energy includes that rearrangement. The deep state has one of the film's atoms 1.3 Å off its site, so its energy includes that rearrangement.", "rev-vdW-DF2": 2.74, "RPBE": 3.18, "BEEF-vdW": 3.33, "r²SCAN+rVV10": 3.74}, {"member": "Al₃Sc(111)", "note": "The shallow state isn't the lowest that was found. A structure with one of the film's atoms moved by over 1.5 Å lies 1.15 eV lower, in rev-vdW-DF2 on the structures' mesh, and such structures weren't sought for themselves. The deep state isn't the lowest that was found. A structure with one of the film's atoms moved by over 1.5 Å lies 1.53 eV lower, in rev-vdW-DF2 on the structures' mesh, and such structures weren't sought for themselves.", "rev-vdW-DF2": 3.4, "RPBE": 3.6, "BEEF-vdW": 3.77, "r²SCAN+rVV10": 3.91}, {"member": "Al₃Ta(110)", "note": "The deep state isn't the lowest that was found. A structure with one of the film's atoms moved by over 1.5 Å lies 1.97 eV lower, in rev-vdW-DF2 on the structures' mesh, and such structures weren't sought for themselves.", "rev-vdW-DF2": 5.32, "RPBE": 5.48, "BEEF-vdW": 5.65, "r²SCAN+rVV10": 5.9}, {"member": "Al₃Ti(110)", "note": "The deep state isn't the lowest that was found. A structure with one of the film's atoms moved by over 1.5 Å lies 1.62 eV lower, in rev-vdW-DF2 on the structures' mesh, and such structures weren't sought for themselves.", "rev-vdW-DF2": 3.7, "RPBE": 3.96, "BEEF-vdW": 4.09, "r²SCAN+rVV10": 4.19}, {"member": "C49-TiSi₂(021)", "note": "The shallow state has one of the film's atoms 1.2 Å off its site, so its energy includes that rearrangement. The shallow state isn't the lowest that was found. A structure with one of the film's atoms moved by over 1.5 Å lies 2.64 eV lower, in rev-vdW-DF2 on the structures' mesh, and such structures weren't sought for themselves. The deep state isn't the lowest that was found. A structure with one of the film's atoms moved by over 1.5 Å lies 3.66 eV lower, in rev-vdW-DF2 on the structures' mesh, and such structures weren't sought for themselves.", "rev-vdW-DF2": 6.32, "RPBE": 6.42, "BEEF-vdW": 6.63, "r²SCAN+rVV10": 6.89}, {"member": "C54-TiSi₂(111)", "note": "The shallow state has one of the film's atoms 1.3 Å off its site, so its energy includes that rearrangement. The shallow state isn't the lowest that was found. A structure with one of the film's atoms moved by over 1.5 Å lies 0.73 eV lower, in rev-vdW-DF2 on the structures' mesh, and such structures weren't sought for themselves. The deep state isn't the lowest that was found. A structure with one of the film's atoms moved by over 1.5 Å lies 3.65 eV lower, in rev-vdW-DF2 on the structures' mesh, and such structures weren't sought for themselves.", "rev-vdW-DF2": 5.17, "RPBE": 5.35, "BEEF-vdW": 5.47, "r²SCAN+rVV10": 5.57}, {"member": "C54-TiSi₂(131)", "note": "The deep state has one of the film's atoms 1.3 Å off its site, so its energy includes that rearrangement. The deep state isn't the lowest that was found. A structure with one of the film's atoms moved by over 1.5 Å lies 3.45 eV lower, in rev-vdW-DF2 on the structures' mesh, and such structures weren't sought for themselves. The top before the deep state has a minimum on its inner side that lies 0.26 eV under that side's state, so the barrier from there is that much higher. The top before the deep state is mainly a motion of other atoms than the one that goes in, so its prefactors are rough.", "rev-vdW-DF2": 4.78, "RPBE": 4.95, "BEEF-vdW": 5.18, "r²SCAN+rVV10": 5.2}, {"member": "Co(0001)", "note": "The deep state isn't the lowest that was found. A structure with one of the film's atoms moved by over 1.5 Å lies 0.85 eV lower, in rev-vdW-DF2 on the structures' mesh, and such structures weren't sought for themselves.", "rev-vdW-DF2": 4.48, "RPBE": 4.3, "BEEF-vdW": 4.41, "r²SCAN+rVV10": 4.66}, {"member": "CoSi₂(111)", "note": "The shallow state isn't the lowest that was found. A structure with one of the film's atoms moved by over 1.5 Å lies 2.14 eV lower, in rev-vdW-DF2 on the structures' mesh, and such structures weren't sought for themselves. The deep state isn't the lowest that was found. A structure with one of the film's atoms moved by over 1.5 Å lies 1.70 eV lower, in rev-vdW-DF2 on the structures' mesh, and such structures weren't sought for themselves. The top before the shallow state isn't on PET-MAD's lowest route, which gave none in DFT, so it may be too high. Its highest saddle lay under one of the two states.", "rev-vdW-DF2": 4.16, "RPBE": 4.24, "BEEF-vdW": 4.25, "r²SCAN+rVV10": 4.79}, {"member": "CsCl-type RuSi(110)", "note": "The deep state isn't the lowest that was found. A structure with one of the film's atoms moved by over 1.5 Å lies 0.35 eV lower, in rev-vdW-DF2 on the structures' mesh, and such structures weren't sought for themselves. The top before the deep state isn't on PET-MAD's lowest route, which gave none in DFT, so it may be too high. The search hadn't ended after 147 DFT calculations.", "rev-vdW-DF2": 5.84, "RPBE": 5.99, "BEEF-vdW": 6.08, "r²SCAN+rVV10": 6.61}, {"member": "Cu(100)", "rev-vdW-DF2": 4.13, "RPBE": 3.92, "BEEF-vdW": 3.83, "r²SCAN+rVV10": 4.67}, {"member": "Ir(111)", "note": "The shallow state isn't the lowest that was found. A structure with one of the film's atoms moved by over 1.5 Å lies 0.29 eV lower, in rev-vdW-DF2 on the structures' mesh, and such structures weren't sought for themselves. The deep state has one of the film's atoms 1.4 Å off its site, so its energy includes that rearrangement.", "rev-vdW-DF2": 6.66, "RPBE": 6.45, "BEEF-vdW": 6.34, "r²SCAN+rVV10": 6.96}, {"member": "Ir(211)", "note": "The shallow state has one of the film's atoms 1.3 Å off its site, so its energy includes that rearrangement. The deep state isn't the lowest that was found. A structure with one of the film's atoms moved by over 1.5 Å lies 1.17 eV lower, in rev-vdW-DF2 on the structures' mesh, and such structures weren't sought for themselves.", "rev-vdW-DF2": 7.1, "RPBE": 6.89, "BEEF-vdW": 6.76, "r²SCAN+rVV10": 7.41}, {"member": "IrAl(110)", "note": "The deep state has a whole plane of the film shifted sideways by 0.4 Å, so its energy may depend on the slab's size.", "rev-vdW-DF2": 6.76, "RPBE": 6.76, "BEEF-vdW": 6.79, "r²SCAN+rVV10": 7.53}, {"member": "IrSi(011)", "note": "The shallow state isn't the lowest that was found. A structure with one of the film's atoms moved by over 1.5 Å lies 1.47 eV lower, in rev-vdW-DF2 on the structures' mesh, and such structures weren't sought for themselves. The deep state has a whole plane of the film shifted sideways by 0.4 Å, so its energy may depend on the slab's size. The top before the shallow state has a whole plane of the film shifted sideways by 0.4 Å, so its energy may depend on the slab's size. The top before the shallow state may be too high, as another route couldn't be settled in DFT. Its proposed saddle didn't converge. The top before the deep state has a whole plane of the film shifted sideways by 0.4 Å, so its energy may depend on the slab's size.", "rev-vdW-DF2": 3.73, "RPBE": 3.68, "BEEF-vdW": 3.84, "r²SCAN+rVV10": 3.99}, {"member": "MnP-type RhSi(011)", "note": "The shallow state isn't the lowest that was found. A structure with one of the film's atoms moved by over 1.5 Å lies 2.17 eV lower, in rev-vdW-DF2 on the structures' mesh, and such structures weren't sought for themselves. The deep state has a whole plane of the film shifted sideways by 0.5 Å, so its energy may depend on the slab's size. The top before the shallow state is mainly a motion of other atoms than the one that goes in, so its prefactors are rough. The top before the deep state has a whole plane of the film shifted sideways by 0.5 Å, so its energy may depend on the slab's size. The top before the deep state may be too high, as another route couldn't be settled in DFT. Its proposed saddle didn't converge. The top before the deep state is mainly a motion of other atoms than the one that goes in, so its prefactors are rough.", "rev-vdW-DF2": 3.74, "RPBE": 3.73, "BEEF-vdW": 3.87, "r²SCAN+rVV10": 4.03}, {"member": "Mo(100)", "rev-vdW-DF2": 6.78, "RPBE": 6.64, "BEEF-vdW": 6.72, "r²SCAN+rVV10": 6.99}, {"member": "Mo(110)", "note": "The deep state isn't the lowest that was found. A structure with one of the film's atoms moved by over 1.5 Å lies 1.85 eV lower, in rev-vdW-DF2 on the structures' mesh, and such structures weren't sought for themselves.", "rev-vdW-DF2": 7.19, "RPBE": 7.08, "BEEF-vdW": 7.14, "r²SCAN+rVV10": 7.56}, {"member": "Mo(111)", "note": "The deep state isn't the lowest that was found. A structure with one of the film's atoms moved by over 1.5 Å lies 1.72 eV lower, in rev-vdW-DF2 on the structures' mesh, and such structures weren't sought for themselves.", "rev-vdW-DF2": 5.99, "RPBE": 5.88, "BEEF-vdW": 5.96, "r²SCAN+rVV10": 6.3}, {"member": "Mo(321)", "note": "The deep state isn't the lowest that was found. A structure with one of the film's atoms moved by over 1.5 Å lies 1.28 eV lower, in rev-vdW-DF2 on the structures' mesh, and such structures weren't sought for themselves. The top before the deep state is mainly a motion of other atoms than the one that goes in, so its prefactors are rough.", "rev-vdW-DF2": 6.38, "RPBE": 6.24, "BEEF-vdW": 6.33, "r²SCAN+rVV10": 6.77}, {"member": "Mo₃Si(110)", "note": "The shallow state has one of the film's atoms 1.5 Å off its site, so its energy includes that rearrangement. The shallow state isn't the lowest that was found. A structure with one of the film's atoms moved by over 1.5 Å lies 0.83 eV lower, in rev-vdW-DF2 on the structures' mesh, and such structures weren't sought for themselves. The deep state isn't the lowest that was found. A structure with one of the film's atoms moved by over 1.5 Å lies 1.36 eV lower, in rev-vdW-DF2 on the structures' mesh, and such structures weren't sought for themselves.", "rev-vdW-DF2": 6.06, "RPBE": 6.1, "BEEF-vdW": 6.14, "r²SCAN+rVV10": 6.45}, {"member": "Nb(110)", "note": "The shallow state has one of the film's atoms 1.3 Å off its site, so its energy includes that rearrangement.", "rev-vdW-DF2": 2.77, "RPBE": 2.8, "BEEF-vdW": 2.88, "r²SCAN+rVV10": 2.73}, {"member": "NbSi₂(10-12)", "note": "The shallow state has one of the film's atoms 1.2 Å off its site, so its energy includes that rearrangement. The shallow state isn't the lowest that was found. A structure with one of the film's atoms moved by over 1.5 Å lies 2.79 eV lower, in rev-vdW-DF2 on the structures' mesh, and such structures weren't sought for themselves. The deep state isn't the lowest that was found. A structure with one of the film's atoms moved by over 1.5 Å lies 3.57 eV lower, in rev-vdW-DF2 on the structures' mesh, and such structures weren't sought for themselves. The top before the shallow state may be too high, as another route couldn't be settled in DFT. Its proposed saddle didn't converge. The top before the shallow state is mainly a motion of other atoms than the one that goes in, so its prefactors are rough.", "rev-vdW-DF2": 5.93, "RPBE": 5.94, "BEEF-vdW": 6.04, "r²SCAN+rVV10": 6.07}, {"member": "Ni(100)", "note": "The deep state has one of the film's atoms 1.4 Å off its site, so its energy includes that rearrangement. The top before the deep state is mainly a motion of other atoms than the one that goes in, so its prefactors are rough.", "rev-vdW-DF2": 4.06, "RPBE": 3.99, "BEEF-vdW": 3.98, "r²SCAN+rVV10": 4.39}, {"member": "NiSi(111)", "note": "The shallow state has a whole plane of the film shifted sideways by 0.3 Å, so its energy may depend on the slab's size. The shallow state isn't the lowest that was found. A structure with one of the film's atoms moved by over 1.5 Å lies 2.85 eV lower, in rev-vdW-DF2 on the structures' mesh, and such structures weren't sought for themselves. The deep state has one of the film's atoms 1.4 Å off its site, so its energy includes that rearrangement. The deep state isn't the lowest that was found. A structure with one of the film's atoms moved by over 1.5 Å lies 2.85 eV lower, in rev-vdW-DF2 on the structures' mesh, and such structures weren't sought for themselves. The top before the shallow state is mainly a motion of other atoms than the one that goes in, so its prefactors are rough.", "rev-vdW-DF2": 4.48, "RPBE": 4.34, "BEEF-vdW": 4.33, "r²SCAN+rVV10": 4.76}, {"member": "NiSi₂(111)", "note": "The shallow state has one of the film's atoms 1.5 Å off its site, so its energy includes that rearrangement. The shallow state isn't the lowest that was found. A structure with one of the film's atoms moved by over 1.5 Å lies 0.84 eV lower, in rev-vdW-DF2 on the structures' mesh, and such structures weren't sought for themselves. The deep state has a whole plane of the film shifted sideways by 0.3 Å, so its energy may depend on the slab's size. The top before the deep state has a whole plane of the film shifted sideways by 0.4 Å, so its energy may depend on the slab's size.", "rev-vdW-DF2": 4.18, "RPBE": 4.22, "BEEF-vdW": 4.22, "r²SCAN+rVV10": 5.02}, {"member": "Pd(100)", "note": "The shallow state has one of the film's atoms 1.3 Å off its site, so its energy includes that rearrangement.", "rev-vdW-DF2": 2.71, "RPBE": 2.27, "BEEF-vdW": 2.13, "r²SCAN+rVV10": 2.68}, {"member": "Pd(111)", "note": "The shallow state has one of the film's atoms 1.4 Å off its site, so its energy includes that rearrangement.", "rev-vdW-DF2": 2.27, "RPBE": 1.86, "BEEF-vdW": 1.75, "r²SCAN+rVV10": 2.18}, {"member": "Pt(111)", "note": "The deep state isn't the lowest that was found. A structure with whole planes of the film slid sideways lies 0.60 eV lower, in rev-vdW-DF2 on the structures' mesh, and such structures weren't sought for themselves.", "rev-vdW-DF2": 4.4, "RPBE": 4.1, "BEEF-vdW": 3.93, "r²SCAN+rVV10": 4.49}, {"member": "PtSi(011)", "note": "The shallow state has one of the film's atoms 1.2 Å off its site, so its energy includes that rearrangement. The shallow state isn't the lowest that was found. A structure with one of the film's atoms moved by over 1.5 Å lies 0.85 eV lower, in rev-vdW-DF2 on the structures' mesh, and such structures weren't sought for themselves. The deep state isn't the lowest that was found. A structure with one of the film's atoms moved by over 1.5 Å lies 0.18 eV lower, in rev-vdW-DF2 on the structures' mesh, and such structures weren't sought for themselves.", "rev-vdW-DF2": 4.33, "RPBE": 4.34, "BEEF-vdW": 4.37, "r²SCAN+rVV10": 4.76}, {"member": "Rh(100)", "rev-vdW-DF2": 4.58, "RPBE": 4.24, "BEEF-vdW": 4.22, "r²SCAN+rVV10": 4.67}, {"member": "Rh(110)", "note": "The shallow state has one of the film's atoms 1.4 Å off its site, so its energy includes that rearrangement. The deep state isn't the lowest that was found. A structure with one of the film's atoms moved by over 1.5 Å lies 0.64 eV lower, in rev-vdW-DF2 on the structures' mesh, and such structures weren't sought for themselves.", "rev-vdW-DF2": 4.63, "RPBE": 4.11, "BEEF-vdW": 4.08, "r²SCAN+rVV10": 4.68}, {"member": "Rh(111)", "note": "The shallow state has one of the film's atoms 1.5 Å off its site, so its energy includes that rearrangement. The top before the deep state is mainly a motion of other atoms than the one that goes in, so its prefactors are rough.", "rev-vdW-DF2": 4.48, "RPBE": 4.12, "BEEF-vdW": 4.05, "r²SCAN+rVV10": 4.58}, {"member": "Rh(211)", "note": "The shallow state has one of the film's atoms 1.5 Å off its site, so its energy includes that rearrangement. The deep state isn't the lowest that was found. A structure with one of the film's atoms moved by over 1.5 Å lies 0.31 eV lower, in rev-vdW-DF2 on the structures' mesh, and such structures weren't sought for themselves. The top before the shallow state is mainly a motion of other atoms than the one that goes in, so its prefactors are rough.", "rev-vdW-DF2": 4.68, "RPBE": 4.22, "BEEF-vdW": 4.17, "r²SCAN+rVV10": 4.79}, {"member": "RhAl(110)", "note": "The deep state isn't the lowest that was found. A structure with one of the film's atoms moved by over 1.5 Å lies 0.22 eV lower, in rev-vdW-DF2 on the structures' mesh, and such structures weren't sought for themselves.", "rev-vdW-DF2": 6.11, "RPBE": 6.12, "BEEF-vdW": 6.14, "r²SCAN+rVV10": 6.8}, {"member": "Ru(0001)", "note": "The deep state isn't the lowest that was found. A structure with one of the film's atoms moved by over 1.5 Å lies 0.88 eV lower, in rev-vdW-DF2 on the structures' mesh, and such structures weren't sought for themselves.", "rev-vdW-DF2": 6.74, "RPBE": 6.47, "BEEF-vdW": 6.35, "r²SCAN+rVV10": 6.97}, {"member": "Ru(10-10)", "note": "The deep state isn't the lowest that was found. A structure with one of the film's atoms moved by over 1.5 Å lies 0.89 eV lower, in rev-vdW-DF2 on the structures' mesh, and such structures weren't sought for themselves. The top before the deep state is mainly a motion of other atoms than the one that goes in, so its prefactors are rough.", "rev-vdW-DF2": 6.52, "RPBE": 6.21, "BEEF-vdW": 6.17, "r²SCAN+rVV10": 6.73}, {"member": "Ru(10-11)", "note": "The deep state has one of the film's atoms 1.5 Å off its site, so its energy includes that rearrangement.", "rev-vdW-DF2": 5.64, "RPBE": 5.44, "BEEF-vdW": 5.41, "r²SCAN+rVV10": 5.84}, {"member": "Ru(10-15)", "note": "The shallow state has one of the film's atoms 1.5 Å off its site, so its energy includes that rearrangement. The shallow state isn't the lowest that was found. A structure with one of the film's atoms moved by over 1.5 Å lies 0.80 eV lower, in rev-vdW-DF2 on the structures' mesh, and such structures weren't sought for themselves. The deep state has one of the film's atoms 1.4 Å off its site, so its energy includes that rearrangement. The deep state isn't the lowest that was found. A structure with one of the film's atoms moved by over 1.5 Å lies 1.49 eV lower, in rev-vdW-DF2 on the structures' mesh, and such structures weren't sought for themselves.", "rev-vdW-DF2": 6.45, "RPBE": 6.17, "BEEF-vdW": 6.17, "r²SCAN+rVV10": 6.71}, {"member": "RuAl(100)", "note": "The shallow state has one of the film's atoms 1.4 Å off its site, so its energy includes that rearrangement. The shallow state isn't the lowest that was found. A structure with one of the film's atoms moved by over 1.5 Å lies 1.85 eV lower, in rev-vdW-DF2 on the structures' mesh, and such structures weren't sought for themselves.", "rev-vdW-DF2": 4.5, "RPBE": 4.53, "BEEF-vdW": 4.63, "r²SCAN+rVV10": 4.77}, {"member": "RuAl(110)", "note": "The shallow state isn't the lowest that was found. A structure with one of the film's atoms moved by over 1.5 Å lies 3.37 eV lower, in rev-vdW-DF2 on the structures' mesh, and such structures weren't sought for themselves. The deep state isn't the lowest that was found. A structure with one of the film's atoms moved by over 1.5 Å lies 0.47 eV lower, in rev-vdW-DF2 on the structures' mesh, and such structures weren't sought for themselves.", "rev-vdW-DF2": 4.38, "RPBE": 4.42, "BEEF-vdW": 4.44, "r²SCAN+rVV10": 4.73}, {"member": "ScSi(010)", "note": "The shallow state may be a magnet, as its test with spin gave no usable energy. The shallow state isn't the lowest that was found. A structure with one of the film's atoms moved by over 1.5 Å lies 1.74 eV lower, in rev-vdW-DF2 on the structures' mesh, and such structures weren't sought for themselves. The deep state isn't the lowest that was found. A structure with one of the film's atoms moved by over 1.5 Å lies 1.34 eV lower, in rev-vdW-DF2 on the structures' mesh, and such structures weren't sought for themselves. The top before the shallow state may be a magnet, as its test with spin gave no usable energy. The top before the shallow state has a whole plane of the film shifted sideways by 0.3 Å, so its energy may depend on the slab's size. The top before the shallow state may be too high, as another route couldn't be settled in DFT. Its proposed saddle didn't converge. The top before the deep state has a whole plane of the film shifted sideways by 0.3 Å, so its energy may depend on the slab's size. The top before the deep state may be too high, as another route couldn't be settled in DFT. Its proposed saddle didn't converge.", "rev-vdW-DF2": 2.56, "RPBE": 2.68, "BEEF-vdW": 2.82, "r²SCAN+rVV10": 2.79}, {"member": "Ta(110)", "note": "The shallow state has one of the film's atoms 1.2 Å off its site, so its energy includes that rearrangement.", "rev-vdW-DF2": 3.39, "RPBE": 3.45, "BEEF-vdW": 3.57, "r²SCAN+rVV10": 3.47}, {"member": "TaSi₂(10-12)", "note": "The shallow state has one of the film's atoms 1.2 Å off its site, so its energy includes that rearrangement. The shallow state isn't the lowest that was found. A structure with one of the film's atoms moved by over 1.5 Å lies 2.71 eV lower, in rev-vdW-DF2 on the structures' mesh, and such structures weren't sought for themselves. The deep state has one of the film's atoms 1.2 Å off its site, so its energy includes that rearrangement. The deep state isn't the lowest that was found. A structure with one of the film's atoms moved by over 1.5 Å lies 3.77 eV lower, in rev-vdW-DF2 on the structures' mesh, and such structures weren't sought for themselves. The top before the shallow state may be too high, as another route couldn't be settled in DFT. Its proposed saddle didn't converge.", "rev-vdW-DF2": 6.42, "RPBE": 6.44, "BEEF-vdW": 6.64, "r²SCAN+rVV10": 6.84}, {"member": "Ti(0001)", "note": "The clean slab is 0.02 eV lower with spin in rev-vdW-DF2, with a moment of 5.1 μB. Every method's energy includes that gain, and the structure wasn't relaxed with it. The deep state is 0.02 eV lower with spin in rev-vdW-DF2, with a moment of 6.4 μB. Every method's energy includes that gain, and the structure wasn't relaxed with it. The top before the shallow state has a whole plane of the film shifted sideways by 0.3 Å, so its energy may depend on the slab's size. The top before the shallow state is mainly a motion of other atoms than the one that goes in, so its prefactors are rough.", "rev-vdW-DF2": 1.1, "RPBE": 1.3, "BEEF-vdW": 1.35, "r²SCAN+rVV10": 1.24}, {"member": "TiN(100)", "note": "The deep state has one of the film's atoms 1.4 Å off its site, so its energy includes that rearrangement. The deep state isn't the lowest that was found. A structure with one of the film's atoms moved by over 1.5 Å lies 1.19 eV lower, in rev-vdW-DF2 on the structures' mesh, and such structures weren't sought for themselves.", "rev-vdW-DF2": 9.35, "RPBE": 9.22, "BEEF-vdW": 9.29, "r²SCAN+rVV10": 9.95}, {"member": "TiSi(210)", "note": "The shallow state isn't the lowest that was found. A structure with one of the film's atoms moved by over 1.5 Å lies 1.35 eV lower, in rev-vdW-DF2 on the structures' mesh, and such structures weren't sought for themselves. The deep state isn't the lowest that was found. A structure with one of the film's atoms moved by over 1.5 Å lies 1.89 eV lower, in rev-vdW-DF2 on the structures' mesh, and such structures weren't sought for themselves.", "rev-vdW-DF2": 4.1, "RPBE": 4.24, "BEEF-vdW": 4.36, "r²SCAN+rVV10": 4.47}, {"member": "Ti₅Si₃(0001)", "rev-vdW-DF2": -0.03, "RPBE": 0.37, "BEEF-vdW": 0.27, "r²SCAN+rVV10": 0.17}, {"member": "W(100)", "note": "The deep state has one of the film's atoms 1.5 Å off its site, so its energy includes that rearrangement.", "rev-vdW-DF2": 5.84, "RPBE": 6.02, "BEEF-vdW": 6.13, "r²SCAN+rVV10": 6.3}, {"member": "ZrSi₂(021)", "note": "The shallow state isn't the lowest that was found. A structure with one of the film's atoms moved by over 1.5 Å lies 2.00 eV lower, in rev-vdW-DF2 on the structures' mesh, and such structures weren't sought for themselves. The deep state isn't the lowest that was found. A structure with one of the film's atoms moved by over 1.5 Å lies 2.48 eV lower, in rev-vdW-DF2 on the structures' mesh, and such structures weren't sought for themselves. The top before the deep state isn't on PET-MAD's lowest route, which gave none in DFT, so it may be too high. The search hadn't ended after 170 DFT calculations.", "rev-vdW-DF2": 6.2, "RPBE": 6.23, "BEEF-vdW": 6.35, "r²SCAN+rVV10": 6.6}, {"member": "hexagonal MoSi₂(10-11)", "note": "The shallow state has one of the film's atoms 1.3 Å off its site, so its energy includes that rearrangement. The shallow state isn't the lowest that was found. A structure with one of the film's atoms moved by over 1.5 Å lies 3.43 eV lower, in rev-vdW-DF2 on the structures' mesh, and such structures weren't sought for themselves. The deep state isn't the lowest that was found. A structure with one of the film's atoms moved by over 1.5 Å lies 4.75 eV lower, in rev-vdW-DF2 on the structures' mesh, and such structures weren't sought for themselves. The top before the shallow state has a minimum on its inner side that lies 0.24 eV under that side's state, so the barrier from there is that much higher.", "rev-vdW-DF2": 7.1, "RPBE": 7.26, "BEEF-vdW": 7.41, "r²SCAN+rVV10": 7.81}, {"member": "tetragonal MoSi₂(112)", "note": "The shallow state isn't the lowest that was found. A structure with one of the film's atoms moved by over 1.5 Å lies 3.40 eV lower, in rev-vdW-DF2 on the structures' mesh, and such structures weren't sought for themselves. The deep state isn't the lowest that was found. A structure with one of the film's atoms moved by over 1.5 Å lies 4.09 eV lower, in rev-vdW-DF2 on the structures' mesh, and such structures weren't sought for themselves. The top before the shallow state is mainly a motion of other atoms than the one that goes in, so its prefactors are rough. The top before the deep state is mainly a motion of other atoms than the one that goes in, so its prefactors are rough.", "rev-vdW-DF2": 6.34, "RPBE": 6.53, "BEEF-vdW": 6.65, "r²SCAN+rVV10": 7.06}, {"member": "tetragonal WSi₂(112)", "note": "The shallow state isn't the lowest that was found. A structure with one of the film's atoms moved by over 1.5 Å lies 2.88 eV lower, in rev-vdW-DF2 on the structures' mesh, and such structures weren't sought for themselves. The deep state isn't the lowest that was found. A structure with one of the film's atoms moved by over 1.5 Å lies 4.26 eV lower, in rev-vdW-DF2 on the structures' mesh, and such structures weren't sought for themselves. The top before the deep state isn't on PET-MAD's lowest route, which gave none in DFT, so it may be too high. The path has a hump, at which no saddle was found.", "rev-vdW-DF2": 6.67, "RPBE": 6.85, "BEEF-vdW": 7.02, "r²SCAN+rVV10": 7.43}, {"member": "γ-TiAl(110)", "note": "The shallow state isn't the lowest that was found. A structure with one of the film's atoms moved by over 1.5 Å lies 0.06 eV lower, in rev-vdW-DF2 on the structures' mesh, and such structures weren't sought for themselves. The deep state isn't the lowest that was found. A structure with one of the film's atoms moved by over 1.5 Å lies 0.59 eV lower, in rev-vdW-DF2 on the structures' mesh, and such structures weren't sought for themselves.", "rev-vdW-DF2": 2.79, "RPBE": 2.91, "BEEF-vdW": 3.05, "r²SCAN+rVV10": 3.04}, {"member": "δ-Ni₂Si(100)", "note": "The clean slab may be a magnet, as its test with spin gave no usable energy. The shallow state has one of the film's atoms 1.4 Å off its site, so its energy includes that rearrangement. The deep state has one of the film's atoms 1.2 Å off its site, so its energy includes that rearrangement. The deep state isn't the lowest that was found. A structure with one of the film's atoms moved by over 1.5 Å lies 2.81 eV lower, in rev-vdW-DF2 on the structures' mesh, and such structures weren't sought for themselves.", "rev-vdW-DF2": 5.28, "RPBE": 5.31, "BEEF-vdW": 5.46, "r²SCAN+rVV10": 5.95}, {"member": "ε-TaN(10-11)", "note": "The top before the deep state is mainly a motion of other atoms than the one that goes in, so its prefactors are rough.", "rev-vdW-DF2": 9.04, "RPBE": 9.0, "BEEF-vdW": 9.03, "r²SCAN+rVV10": 9.59}, {"member": "θ-CuAl₂(001)", "note": "The top before the deep state is mainly a motion of other atoms than the one that goes in, so its prefactors are rough.", "rev-vdW-DF2": 3.0, "RPBE": 3.19, "BEEF-vdW": 3.14, "r²SCAN+rVV10": 3.52}], "agreement": {"margin": 0.05, "all methods": {"on_each_member's_sign": {"agree": 56, "disagree": 0, "too_close_to_tell": 1}, "on_each_pair's_order": {"agree": 1426, "disagree": 93, "too_close_to_tell": 77}}, "RPBE against rev-vdW-DF2": {"on_each_member's_sign": {"agree": 56, "disagree": 0, "too_close_to_tell": 1}, "on_each_pair's_order": {"agree": 1479, "disagree": 50, "too_close_to_tell": 67}, "mean_difference": -0.0293, "mean_absolute_difference_as_percent_of_the_mean_size": 3.4, "mean_absolute_difference_in_changes_between_members_as_percent_of_their_mean_size": 12.1}, "BEEF-vdW against rev-vdW-DF2": {"on_each_member's_sign": {"agree": 56, "disagree": 0, "too_close_to_tell": 1}, "on_each_pair's_order": {"agree": 1457, "disagree": 66, "too_close_to_tell": 73}, "mean_difference": 0.0204, "mean_absolute_difference_as_percent_of_the_mean_size": 4.8, "mean_absolute_difference_in_changes_between_members_as_percent_of_their_mean_size": 16.3}, "r²SCAN+rVV10 against rev-vdW-DF2": {"on_each_member's_sign": {"agree": 56, "disagree": 0, "too_close_to_tell": 1}, "on_each_pair's_order": {"agree": 1472, "disagree": 58, "too_close_to_tell": 66}, "mean_difference": 0.373, "mean_absolute_difference_as_percent_of_the_mean_size": 7.6, "mean_absolute_difference_in_changes_between_members_as_percent_of_their_mean_size": 13.8}}}, {"quantity": "the barrier from the face to the shallow state, in eV", "methods_and_checks": ["Plane-wave PAW DFT in VASP 6.6.1, with its usual datasets at 450 eV. rev-vdW-DF2 made the structures, from the proposals of the learned potential PET-MAD. RPBE, BEEF-vdW and r²SCAN+rVV10 are single points on those, with all lengths scaled to each one's own lattice. The face is an ideal one, in a small cell with no other defect, and energies are electronic unless they say otherwise. The shallow zone is the first 2 to 3 Å under the face, and the deep one the next as many. The values are for one atom going under, while any others stay on the face. Our check against measurements, mostly quoted ones, had only lone atoms in pure metals, with no halogen and only two on a lattice site. It added the interstitials' zero-point energies. For the deepest H's energy against the enthalpy of solution in the bulk, in 14 cases (H), rev-vdW-DF2 was off by a mean 0.11 eV (24% of their mean size), and by 21% in the changes between them, which met our mark. The first figure is 42% in RPBE, 52% in BEEF-vdW and 23% in r²SCAN+rVV10. For the face's state against the deepest, beside the enthalpy of segregation, in 15 cases (C, S, Si and H), rev-vdW-DF2 was off by a mean 0.29 eV (23% of their mean size), and by 56% in the changes between them, which missed our mark. The first figure is 25% in RPBE, 25% in BEEF-vdW and 30% in r²SCAN+rVV10. Those on a lattice site were off by 0.70 eV (50%) and 0.75 eV (79%), against measurements that we had marked beforehand as weak. For the barriers against measured ones, most of which are of diffusion in the bulk and were set beside the inner hop's, in 15 cases (C, H, N and O), rev-vdW-DF2 was off by a mean 0.24 eV (18% of their mean size), and by 34% in the changes between them, which missed our mark. The first figure is 17% in RPBE, 19% in BEEF-vdW and 19% in r²SCAN+rVV10."], "members": [{"member": "Al(111)", "note": "The shallow state has one of the film's atoms 1.3 Å off its site, so its energy includes that rearrangement. The deep state has one of the film's atoms 1.3 Å off its site, so its energy includes that rearrangement.", "rev-vdW-DF2": 2.12, "RPBE": 2.47, "BEEF-vdW": 2.48, "r²SCAN+rVV10": 2.75}, {"member": "C54-TiSi₂(111)", "note": "The shallow state has one of the film's atoms 1.3 Å off its site, so its energy includes that rearrangement. The shallow state isn't the lowest that was found. A structure with one of the film's atoms moved by over 1.5 Å lies 0.73 eV lower, in rev-vdW-DF2 on the structures' mesh, and such structures weren't sought for themselves. The deep state isn't the lowest that was found. A structure with one of the film's atoms moved by over 1.5 Å lies 3.65 eV lower, in rev-vdW-DF2 on the structures' mesh, and such structures weren't sought for themselves.", "rev-vdW-DF2": 3.42, "RPBE": 3.57, "BEEF-vdW": 3.68, "r²SCAN+rVV10": 3.72}, {"member": "CoSi₂(111)", "note": "The shallow state isn't the lowest that was found. A structure with one of the film's atoms moved by over 1.5 Å lies 2.14 eV lower, in rev-vdW-DF2 on the structures' mesh, and such structures weren't sought for themselves. The deep state isn't the lowest that was found. A structure with one of the film's atoms moved by over 1.5 Å lies 1.70 eV lower, in rev-vdW-DF2 on the structures' mesh, and such structures weren't sought for themselves. The top before the shallow state isn't on PET-MAD's lowest route, which gave none in DFT, so it may be too high. Its highest saddle lay under one of the two states.", "rev-vdW-DF2": 4.37, "RPBE": 4.5, "BEEF-vdW": 4.46, "r²SCAN+rVV10": 5.02}, {"member": "Ir(111)", "note": "The shallow state isn't the lowest that was found. A structure with one of the film's atoms moved by over 1.5 Å lies 0.29 eV lower, in rev-vdW-DF2 on the structures' mesh, and such structures weren't sought for themselves. The deep state has one of the film's atoms 1.4 Å off its site, so its energy includes that rearrangement.", "rev-vdW-DF2": 4.32, "RPBE": 4.12, "BEEF-vdW": 4.07, "r²SCAN+rVV10": 4.39}, {"member": "Ir(211)", "note": "The shallow state has one of the film's atoms 1.3 Å off its site, so its energy includes that rearrangement. The deep state isn't the lowest that was found. A structure with one of the film's atoms moved by over 1.5 Å lies 1.17 eV lower, in rev-vdW-DF2 on the structures' mesh, and such structures weren't sought for themselves.", "rev-vdW-DF2": 4.18, "RPBE": 4.14, "BEEF-vdW": 4.11, "r²SCAN+rVV10": 4.3}, {"member": "IrSi(011)", "note": "The shallow state isn't the lowest that was found. A structure with one of the film's atoms moved by over 1.5 Å lies 1.47 eV lower, in rev-vdW-DF2 on the structures' mesh, and such structures weren't sought for themselves. The deep state has a whole plane of the film shifted sideways by 0.4 Å, so its energy may depend on the slab's size. The top before the shallow state has a whole plane of the film shifted sideways by 0.4 Å, so its energy may depend on the slab's size. The top before the shallow state may be too high, as another route couldn't be settled in DFT. Its proposed saddle didn't converge. The top before the deep state has a whole plane of the film shifted sideways by 0.4 Å, so its energy may depend on the slab's size.", "rev-vdW-DF2": 4.24, "RPBE": 4.28, "BEEF-vdW": 4.33, "r²SCAN+rVV10": 4.71}, {"member": "MnP-type RhSi(011)", "note": "The shallow state isn't the lowest that was found. A structure with one of the film's atoms moved by over 1.5 Å lies 2.17 eV lower, in rev-vdW-DF2 on the structures' mesh, and such structures weren't sought for themselves. The deep state has a whole plane of the film shifted sideways by 0.5 Å, so its energy may depend on the slab's size. The top before the shallow state is mainly a motion of other atoms than the one that goes in, so its prefactors are rough. The top before the deep state has a whole plane of the film shifted sideways by 0.5 Å, so its energy may depend on the slab's size. The top before the deep state may be too high, as another route couldn't be settled in DFT. Its proposed saddle didn't converge. The top before the deep state is mainly a motion of other atoms than the one that goes in, so its prefactors are rough.", "rev-vdW-DF2": 3.85, "RPBE": 3.84, "BEEF-vdW": 3.94, "r²SCAN+rVV10": 4.15}, {"member": "Nb(110)", "note": "The shallow state has one of the film's atoms 1.3 Å off its site, so its energy includes that rearrangement.", "rev-vdW-DF2": 2.74, "RPBE": 2.76, "BEEF-vdW": 2.86, "r²SCAN+rVV10": 2.69}, {"member": "NbSi₂(10-12)", "note": "The shallow state has one of the film's atoms 1.2 Å off its site, so its energy includes that rearrangement. The shallow state isn't the lowest that was found. A structure with one of the film's atoms moved by over 1.5 Å lies 2.79 eV lower, in rev-vdW-DF2 on the structures' mesh, and such structures weren't sought for themselves. The deep state isn't the lowest that was found. A structure with one of the film's atoms moved by over 1.5 Å lies 3.57 eV lower, in rev-vdW-DF2 on the structures' mesh, and such structures weren't sought for themselves. The top before the shallow state may be too high, as another route couldn't be settled in DFT. Its proposed saddle didn't converge. The top before the shallow state is mainly a motion of other atoms than the one that goes in, so its prefactors are rough.", "rev-vdW-DF2": 5.21, "RPBE": 5.29, "BEEF-vdW": 5.42, "r²SCAN+rVV10": 5.59}, {"member": "NiSi(111)", "note": "The shallow state has a whole plane of the film shifted sideways by 0.3 Å, so its energy may depend on the slab's size. The shallow state isn't the lowest that was found. A structure with one of the film's atoms moved by over 1.5 Å lies 2.85 eV lower, in rev-vdW-DF2 on the structures' mesh, and such structures weren't sought for themselves. The deep state has one of the film's atoms 1.4 Å off its site, so its energy includes that rearrangement. The deep state isn't the lowest that was found. A structure with one of the film's atoms moved by over 1.5 Å lies 2.85 eV lower, in rev-vdW-DF2 on the structures' mesh, and such structures weren't sought for themselves. The top before the shallow state is mainly a motion of other atoms than the one that goes in, so its prefactors are rough.", "rev-vdW-DF2": 4.24, "RPBE": 4.27, "BEEF-vdW": 4.33, "r²SCAN+rVV10": 4.65}, {"member": "NiSi₂(111)", "note": "The shallow state has one of the film's atoms 1.5 Å off its site, so its energy includes that rearrangement. The shallow state isn't the lowest that was found. A structure with one of the film's atoms moved by over 1.5 Å lies 0.84 eV lower, in rev-vdW-DF2 on the structures' mesh, and such structures weren't sought for themselves. The deep state has a whole plane of the film shifted sideways by 0.3 Å, so its energy may depend on the slab's size. The top before the deep state has a whole plane of the film shifted sideways by 0.4 Å, so its energy may depend on the slab's size.", "rev-vdW-DF2": 3.86, "RPBE": 3.91, "BEEF-vdW": 3.88, "r²SCAN+rVV10": 4.58}, {"member": "Pd(111)", "note": "The shallow state has one of the film's atoms 1.4 Å off its site, so its energy includes that rearrangement.", "rev-vdW-DF2": 1.7, "RPBE": 1.47, "BEEF-vdW": 1.42, "r²SCAN+rVV10": 1.71}, {"member": "PtSi(011)", "note": "The shallow state has one of the film's atoms 1.2 Å off its site, so its energy includes that rearrangement. The shallow state isn't the lowest that was found. A structure with one of the film's atoms moved by over 1.5 Å lies 0.85 eV lower, in rev-vdW-DF2 on the structures' mesh, and such structures weren't sought for themselves. The deep state isn't the lowest that was found. A structure with one of the film's atoms moved by over 1.5 Å lies 0.18 eV lower, in rev-vdW-DF2 on the structures' mesh, and such structures weren't sought for themselves.", "rev-vdW-DF2": 3.9, "RPBE": 4.05, "BEEF-vdW": 3.99, "r²SCAN+rVV10": 4.42}, {"member": "Rh(110)", "note": "The shallow state has one of the film's atoms 1.4 Å off its site, so its energy includes that rearrangement. The deep state isn't the lowest that was found. A structure with one of the film's atoms moved by over 1.5 Å lies 0.64 eV lower, in rev-vdW-DF2 on the structures' mesh, and such structures weren't sought for themselves.", "rev-vdW-DF2": 3.36, "RPBE": 3.11, "BEEF-vdW": 3.04, "r²SCAN+rVV10": 3.42}, {"member": "Rh(111)", "note": "The shallow state has one of the film's atoms 1.5 Å off its site, so its energy includes that rearrangement. The top before the deep state is mainly a motion of other atoms than the one that goes in, so its prefactors are rough.", "rev-vdW-DF2": 2.65, "RPBE": 2.46, "BEEF-vdW": 2.42, "r²SCAN+rVV10": 2.69}, {"member": "Rh(211)", "note": "The shallow state has one of the film's atoms 1.5 Å off its site, so its energy includes that rearrangement. The deep state isn't the lowest that was found. A structure with one of the film's atoms moved by over 1.5 Å lies 0.31 eV lower, in rev-vdW-DF2 on the structures' mesh, and such structures weren't sought for themselves. The top before the shallow state is mainly a motion of other atoms than the one that goes in, so its prefactors are rough.", "rev-vdW-DF2": 2.92, "RPBE": 2.65, "BEEF-vdW": 2.63, "r²SCAN+rVV10": 2.93}, {"member": "Ru(10-15)", "note": "The shallow state has one of the film's atoms 1.5 Å off its site, so its energy includes that rearrangement. The shallow state isn't the lowest that was found. A structure with one of the film's atoms moved by over 1.5 Å lies 0.80 eV lower, in rev-vdW-DF2 on the structures' mesh, and such structures weren't sought for themselves. The deep state has one of the film's atoms 1.4 Å off its site, so its energy includes that rearrangement. The deep state isn't the lowest that was found. A structure with one of the film's atoms moved by over 1.5 Å lies 1.49 eV lower, in rev-vdW-DF2 on the structures' mesh, and such structures weren't sought for themselves.", "rev-vdW-DF2": 4.78, "RPBE": 4.55, "BEEF-vdW": 4.55, "r²SCAN+rVV10": 4.94}, {"member": "RuAl(100)", "note": "The shallow state has one of the film's atoms 1.4 Å off its site, so its energy includes that rearrangement. The shallow state isn't the lowest that was found. A structure with one of the film's atoms moved by over 1.5 Å lies 1.85 eV lower, in rev-vdW-DF2 on the structures' mesh, and such structures weren't sought for themselves.", "rev-vdW-DF2": 4.87, "RPBE": 4.79, "BEEF-vdW": 4.91, "r²SCAN+rVV10": 5.51}, {"member": "ScSi(010)", "note": "The shallow state may be a magnet, as its test with spin gave no usable energy. The shallow state isn't the lowest that was found. A structure with one of the film's atoms moved by over 1.5 Å lies 1.74 eV lower, in rev-vdW-DF2 on the structures' mesh, and such structures weren't sought for themselves. The deep state isn't the lowest that was found. A structure with one of the film's atoms moved by over 1.5 Å lies 1.34 eV lower, in rev-vdW-DF2 on the structures' mesh, and such structures weren't sought for themselves. The top before the shallow state may be a magnet, as its test with spin gave no usable energy. The top before the shallow state has a whole plane of the film shifted sideways by 0.3 Å, so its energy may depend on the slab's size. The top before the shallow state may be too high, as another route couldn't be settled in DFT. Its proposed saddle didn't converge. The top before the deep state has a whole plane of the film shifted sideways by 0.3 Å, so its energy may depend on the slab's size. The top before the deep state may be too high, as another route couldn't be settled in DFT. Its proposed saddle didn't converge.", "rev-vdW-DF2": 3.8, "RPBE": 3.88, "BEEF-vdW": 4.03, "r²SCAN+rVV10": 4.11}, {"member": "Ta(110)", "note": "The shallow state has one of the film's atoms 1.2 Å off its site, so its energy includes that rearrangement.", "rev-vdW-DF2": 3.33, "RPBE": 3.4, "BEEF-vdW": 3.47, "r²SCAN+rVV10": 3.39}, {"member": "TaSi₂(10-12)", "note": "The shallow state has one of the film's atoms 1.2 Å off its site, so its energy includes that rearrangement. The shallow state isn't the lowest that was found. A structure with one of the film's atoms moved by over 1.5 Å lies 2.71 eV lower, in rev-vdW-DF2 on the structures' mesh, and such structures weren't sought for themselves. The deep state has one of the film's atoms 1.2 Å off its site, so its energy includes that rearrangement. The deep state isn't the lowest that was found. A structure with one of the film's atoms moved by over 1.5 Å lies 3.77 eV lower, in rev-vdW-DF2 on the structures' mesh, and such structures weren't sought for themselves. The top before the shallow state may be too high, as another route couldn't be settled in DFT. Its proposed saddle didn't converge.", "rev-vdW-DF2": 5.87, "RPBE": 6.0, "BEEF-vdW": 6.14, "r²SCAN+rVV10": 6.43}, {"member": "Ti(0001)", "note": "The clean slab is 0.02 eV lower with spin in rev-vdW-DF2, with a moment of 5.1 μB. Every method's energy includes that gain, and the structure wasn't relaxed with it. The deep state is 0.02 eV lower with spin in rev-vdW-DF2, with a moment of 6.4 μB. Every method's energy includes that gain, and the structure wasn't relaxed with it. The top before the shallow state has a whole plane of the film shifted sideways by 0.3 Å, so its energy may depend on the slab's size. The top before the shallow state is mainly a motion of other atoms than the one that goes in, so its prefactors are rough.", "rev-vdW-DF2": 1.55, "RPBE": 1.8, "BEEF-vdW": 1.76, "r²SCAN+rVV10": 1.63}, {"member": "TiSi(210)", "note": "The shallow state isn't the lowest that was found. A structure with one of the film's atoms moved by over 1.5 Å lies 1.35 eV lower, in rev-vdW-DF2 on the structures' mesh, and such structures weren't sought for themselves. The deep state isn't the lowest that was found. A structure with one of the film's atoms moved by over 1.5 Å lies 1.89 eV lower, in rev-vdW-DF2 on the structures' mesh, and such structures weren't sought for themselves.", "rev-vdW-DF2": 3.78, "RPBE": 3.97, "BEEF-vdW": 4.08, "r²SCAN+rVV10": 4.21}, {"member": "Ti₅Si₃(0001)", "rev-vdW-DF2": 2.89, "RPBE": 2.99, "BEEF-vdW": 3.07, "r²SCAN+rVV10": 3.2}, {"member": "ZrSi₂(021)", "note": "The shallow state isn't the lowest that was found. A structure with one of the film's atoms moved by over 1.5 Å lies 2.00 eV lower, in rev-vdW-DF2 on the structures' mesh, and such structures weren't sought for themselves. The deep state isn't the lowest that was found. A structure with one of the film's atoms moved by over 1.5 Å lies 2.48 eV lower, in rev-vdW-DF2 on the structures' mesh, and such structures weren't sought for themselves. The top before the deep state isn't on PET-MAD's lowest route, which gave none in DFT, so it may be too high. The search hadn't ended after 170 DFT calculations.", "rev-vdW-DF2": 4.72, "RPBE": 4.76, "BEEF-vdW": 4.85, "r²SCAN+rVV10": 4.96}, {"member": "hexagonal MoSi₂(10-11)", "note": "The shallow state has one of the film's atoms 1.3 Å off its site, so its energy includes that rearrangement. The shallow state isn't the lowest that was found. A structure with one of the film's atoms moved by over 1.5 Å lies 3.43 eV lower, in rev-vdW-DF2 on the structures' mesh, and such structures weren't sought for themselves. The deep state isn't the lowest that was found. A structure with one of the film's atoms moved by over 1.5 Å lies 4.75 eV lower, in rev-vdW-DF2 on the structures' mesh, and such structures weren't sought for themselves. The top before the shallow state has a minimum on its inner side that lies 0.24 eV under that side's state, so the barrier from there is that much higher.", "rev-vdW-DF2": 5.18, "RPBE": 5.36, "BEEF-vdW": 5.46, "r²SCAN+rVV10": 5.69}, {"member": "tetragonal MoSi₂(112)", "note": "The shallow state isn't the lowest that was found. A structure with one of the film's atoms moved by over 1.5 Å lies 3.40 eV lower, in rev-vdW-DF2 on the structures' mesh, and such structures weren't sought for themselves. The deep state isn't the lowest that was found. A structure with one of the film's atoms moved by over 1.5 Å lies 4.09 eV lower, in rev-vdW-DF2 on the structures' mesh, and such structures weren't sought for themselves. The top before the shallow state is mainly a motion of other atoms than the one that goes in, so its prefactors are rough. The top before the deep state is mainly a motion of other atoms than the one that goes in, so its prefactors are rough.", "rev-vdW-DF2": 5.14, "RPBE": 5.38, "BEEF-vdW": 5.44, "r²SCAN+rVV10": 5.81}, {"member": "γ-TiAl(110)", "note": "The shallow state isn't the lowest that was found. A structure with one of the film's atoms moved by over 1.5 Å lies 0.06 eV lower, in rev-vdW-DF2 on the structures' mesh, and such structures weren't sought for themselves. The deep state isn't the lowest that was found. A structure with one of the film's atoms moved by over 1.5 Å lies 0.59 eV lower, in rev-vdW-DF2 on the structures' mesh, and such structures weren't sought for themselves.", "rev-vdW-DF2": 2.98, "RPBE": 3.05, "BEEF-vdW": 3.11, "r²SCAN+rVV10": 3.39}], "agreement": {"margin": 0.05, "all methods": {"on_each_member's_sign": {"agree": 28, "disagree": 0}, "on_each_pair's_order": {"agree": 338, "disagree": 20, "too_close_to_tell": 20}}, "RPBE against rev-vdW-DF2": {"on_each_member's_sign": {"agree": 28, "disagree": 0}, "on_each_pair's_order": {"agree": 354, "disagree": 8, "too_close_to_tell": 16}, "mean_difference": 0.0304, "mean_absolute_difference_as_percent_of_the_mean_size": 3.6, "mean_absolute_difference_in_changes_between_members_as_percent_of_their_mean_size": 14.9}, "BEEF-vdW against rev-vdW-DF2": {"on_each_member's_sign": {"agree": 28, "disagree": 0}, "on_each_pair's_order": {"agree": 348, "disagree": 11, "too_close_to_tell": 19}, "mean_difference": 0.07, "mean_absolute_difference_as_percent_of_the_mean_size": 5.0, "mean_absolute_difference_in_changes_between_members_as_percent_of_their_mean_size": 18.2}, "r²SCAN+rVV10 against rev-vdW-DF2": {"on_each_member's_sign": {"agree": 28, "disagree": 0}, "on_each_pair's_order": {"agree": 351, "disagree": 11, "too_close_to_tell": 16}, "mean_difference": 0.322, "mean_absolute_difference_as_percent_of_the_mean_size": 8.6, "mean_absolute_difference_in_changes_between_members_as_percent_of_their_mean_size": 22.2}}}, {"quantity": "the barrier from the face to the deep state, in eV", "methods_and_checks": ["Plane-wave PAW DFT in VASP 6.6.1, with its usual datasets at 450 eV. rev-vdW-DF2 made the structures, from the proposals of the learned potential PET-MAD. RPBE, BEEF-vdW and r²SCAN+rVV10 are single points on those, with all lengths scaled to each one's own lattice. The face is an ideal one, in a small cell with no other defect, and energies are electronic unless they say otherwise. The shallow zone is the first 2 to 3 Å under the face, and the deep one the next as many. The values are for one atom going under, while any others stay on the face. Our check against measurements, mostly quoted ones, had only lone atoms in pure metals, with no halogen and only two on a lattice site. It added the interstitials' zero-point energies. For the deepest H's energy against the enthalpy of solution in the bulk, in 14 cases (H), rev-vdW-DF2 was off by a mean 0.11 eV (24% of their mean size), and by 21% in the changes between them, which met our mark. The first figure is 42% in RPBE, 52% in BEEF-vdW and 23% in r²SCAN+rVV10. For the face's state against the deepest, beside the enthalpy of segregation, in 15 cases (C, S, Si and H), rev-vdW-DF2 was off by a mean 0.29 eV (23% of their mean size), and by 56% in the changes between them, which missed our mark. The first figure is 25% in RPBE, 25% in BEEF-vdW and 30% in r²SCAN+rVV10. Those on a lattice site were off by 0.70 eV (50%) and 0.75 eV (79%), against measurements that we had marked beforehand as weak. For the barriers against measured ones, most of which are of diffusion in the bulk and were set beside the inner hop's, in 15 cases (C, H, N and O), rev-vdW-DF2 was off by a mean 0.24 eV (18% of their mean size), and by 34% in the changes between them, which missed our mark. The first figure is 17% in RPBE, 19% in BEEF-vdW and 19% in r²SCAN+rVV10."], "members": [{"member": "Al₃Ta(110)", "note": "The deep state isn't the lowest that was found. A structure with one of the film's atoms moved by over 1.5 Å lies 1.97 eV lower, in rev-vdW-DF2 on the structures' mesh, and such structures weren't sought for themselves.", "rev-vdW-DF2": 6.0, "RPBE": 6.16, "BEEF-vdW": 6.32, "r²SCAN+rVV10": 6.73}, {"member": "Al₃Ti(110)", "note": "The deep state isn't the lowest that was found. A structure with one of the film's atoms moved by over 1.5 Å lies 1.62 eV lower, in rev-vdW-DF2 on the structures' mesh, and such structures weren't sought for themselves.", "rev-vdW-DF2": 4.64, "RPBE": 4.81, "BEEF-vdW": 4.99, "r²SCAN+rVV10": 5.24}, {"member": "C54-TiSi₂(131)", "note": "The deep state has one of the film's atoms 1.3 Å off its site, so its energy includes that rearrangement. The deep state isn't the lowest that was found. A structure with one of the film's atoms moved by over 1.5 Å lies 3.45 eV lower, in rev-vdW-DF2 on the structures' mesh, and such structures weren't sought for themselves. The top before the deep state has a minimum on its inner side that lies 0.26 eV under that side's state, so the barrier from there is that much higher. The top before the deep state is mainly a motion of other atoms than the one that goes in, so its prefactors are rough.", "rev-vdW-DF2": 5.04, "RPBE": 5.23, "BEEF-vdW": 5.41, "r²SCAN+rVV10": 5.46}, {"member": "Co(0001)", "note": "The deep state isn't the lowest that was found. A structure with one of the film's atoms moved by over 1.5 Å lies 0.85 eV lower, in rev-vdW-DF2 on the structures' mesh, and such structures weren't sought for themselves.", "rev-vdW-DF2": 4.76, "RPBE": 4.43, "BEEF-vdW": 4.54, "r²SCAN+rVV10": 4.82}, {"member": "CsCl-type RuSi(110)", "note": "The deep state isn't the lowest that was found. A structure with one of the film's atoms moved by over 1.5 Å lies 0.35 eV lower, in rev-vdW-DF2 on the structures' mesh, and such structures weren't sought for themselves. The top before the deep state isn't on PET-MAD's lowest route, which gave none in DFT, so it may be too high. The search hadn't ended after 147 DFT calculations.", "rev-vdW-DF2": 6.31, "RPBE": 6.41, "BEEF-vdW": 6.51, "r²SCAN+rVV10": 7.09}, {"member": "Cu(100)", "rev-vdW-DF2": 4.24, "RPBE": 4.0, "BEEF-vdW": 3.9, "r²SCAN+rVV10": 4.8}, {"member": "Mo(111)", "note": "The deep state isn't the lowest that was found. A structure with one of the film's atoms moved by over 1.5 Å lies 1.72 eV lower, in rev-vdW-DF2 on the structures' mesh, and such structures weren't sought for themselves.", "rev-vdW-DF2": 6.61, "RPBE": 6.49, "BEEF-vdW": 6.56, "r²SCAN+rVV10": 6.99}, {"member": "Mo(321)", "note": "The deep state isn't the lowest that was found. A structure with one of the film's atoms moved by over 1.5 Å lies 1.28 eV lower, in rev-vdW-DF2 on the structures' mesh, and such structures weren't sought for themselves. The top before the deep state is mainly a motion of other atoms than the one that goes in, so its prefactors are rough.", "rev-vdW-DF2": 6.57, "RPBE": 6.54, "BEEF-vdW": 6.72, "r²SCAN+rVV10": 7.2}, {"member": "Ni(100)", "note": "The deep state has one of the film's atoms 1.4 Å off its site, so its energy includes that rearrangement. The top before the deep state is mainly a motion of other atoms than the one that goes in, so its prefactors are rough.", "rev-vdW-DF2": 4.07, "RPBE": 4.0, "BEEF-vdW": 3.98, "r²SCAN+rVV10": 4.39}, {"member": "Rh(100)", "rev-vdW-DF2": 4.84, "RPBE": 4.56, "BEEF-vdW": 4.45, "r²SCAN+rVV10": 5.04}, {"member": "RhAl(110)", "note": "The deep state isn't the lowest that was found. A structure with one of the film's atoms moved by over 1.5 Å lies 0.22 eV lower, in rev-vdW-DF2 on the structures' mesh, and such structures weren't sought for themselves.", "rev-vdW-DF2": 6.21, "RPBE": 6.24, "BEEF-vdW": 6.26, "r²SCAN+rVV10": 6.92}, {"member": "Ru(0001)", "note": "The deep state isn't the lowest that was found. A structure with one of the film's atoms moved by over 1.5 Å lies 0.88 eV lower, in rev-vdW-DF2 on the structures' mesh, and such structures weren't sought for themselves.", "rev-vdW-DF2": 6.83, "RPBE": 6.57, "BEEF-vdW": 6.45, "r²SCAN+rVV10": 7.08}, {"member": "Ru(10-10)", "note": "The deep state isn't the lowest that was found. A structure with one of the film's atoms moved by over 1.5 Å lies 0.89 eV lower, in rev-vdW-DF2 on the structures' mesh, and such structures weren't sought for themselves. The top before the deep state is mainly a motion of other atoms than the one that goes in, so its prefactors are rough.", "rev-vdW-DF2": 6.61, "RPBE": 6.32, "BEEF-vdW": 6.26, "r²SCAN+rVV10": 6.85}, {"member": "Ru(10-11)", "note": "The deep state has one of the film's atoms 1.5 Å off its site, so its energy includes that rearrangement.", "rev-vdW-DF2": 6.05, "RPBE": 5.74, "BEEF-vdW": 5.71, "r²SCAN+rVV10": 6.29}, {"member": "W(100)", "note": "The deep state has one of the film's atoms 1.5 Å off its site, so its energy includes that rearrangement.", "rev-vdW-DF2": 6.37, "RPBE": 6.49, "BEEF-vdW": 6.59, "r²SCAN+rVV10": 6.93}, {"member": "ε-TaN(10-11)", "note": "The top before the deep state is mainly a motion of other atoms than the one that goes in, so its prefactors are rough.", "rev-vdW-DF2": 9.95, "RPBE": 9.53, "BEEF-vdW": 9.66, "r²SCAN+rVV10": 10.57}, {"member": "θ-CuAl₂(001)", "note": "The top before the deep state is mainly a motion of other atoms than the one that goes in, so its prefactors are rough.", "rev-vdW-DF2": 3.56, "RPBE": 3.73, "BEEF-vdW": 3.67, "r²SCAN+rVV10": 4.16}], "agreement": {"margin": 0.05, "all methods": {"on_each_member's_sign": {"agree": 17, "disagree": 0}, "on_each_pair's_order": {"agree": 113, "disagree": 15, "too_close_to_tell": 8}}, "RPBE against rev-vdW-DF2": {"on_each_member's_sign": {"agree": 17, "disagree": 0}, "on_each_pair's_order": {"agree": 124, "disagree": 4, "too_close_to_tell": 8}, "mean_difference": -0.0829, "mean_absolute_difference_as_percent_of_the_mean_size": 3.3, "mean_absolute_difference_in_changes_between_members_as_percent_of_their_mean_size": 15.4}, "BEEF-vdW against rev-vdW-DF2": {"on_each_member's_sign": {"agree": 17, "disagree": 0}, "on_each_pair's_order": {"agree": 117, "disagree": 12, "too_close_to_tell": 7}, "mean_difference": -0.04, "mean_absolute_difference_as_percent_of_the_mean_size": 4.3, "mean_absolute_difference_in_changes_between_members_as_percent_of_their_mean_size": 20.4}, "r²SCAN+rVV10 against rev-vdW-DF2": {"on_each_member's_sign": {"agree": 17, "disagree": 0}, "on_each_pair's_order": {"agree": 121, "disagree": 8, "too_close_to_tell": 7}, "mean_difference": 0.465, "mean_absolute_difference_as_percent_of_the_mean_size": 8.0, "mean_absolute_difference_in_changes_between_members_as_percent_of_their_mean_size": 15.7}}}, {"quantity": "the barrier from the shallow state to the deep state, in eV", "methods_and_checks": ["Plane-wave PAW DFT in VASP 6.6.1, with its usual datasets at 450 eV. rev-vdW-DF2 made the structures, from the proposals of the learned potential PET-MAD. RPBE, BEEF-vdW and r²SCAN+rVV10 are single points on those, with all lengths scaled to each one's own lattice. The face is an ideal one, in a small cell with no other defect, and energies are electronic unless they say otherwise. The shallow zone is the first 2 to 3 Å under the face, and the deep one the next as many. The values are for one atom going under, while any others stay on the face. Our check against measurements, mostly quoted ones, had only lone atoms in pure metals, with no halogen and only two on a lattice site. It added the interstitials' zero-point energies. For the deepest H's energy against the enthalpy of solution in the bulk, in 14 cases (H), rev-vdW-DF2 was off by a mean 0.11 eV (24% of their mean size), and by 21% in the changes between them, which met our mark. The first figure is 42% in RPBE, 52% in BEEF-vdW and 23% in r²SCAN+rVV10. For the face's state against the deepest, beside the enthalpy of segregation, in 15 cases (C, S, Si and H), rev-vdW-DF2 was off by a mean 0.29 eV (23% of their mean size), and by 56% in the changes between them, which missed our mark. The first figure is 25% in RPBE, 25% in BEEF-vdW and 30% in r²SCAN+rVV10. Those on a lattice site were off by 0.70 eV (50%) and 0.75 eV (79%), against measurements that we had marked beforehand as weak. For the barriers against measured ones, most of which are of diffusion in the bulk and were set beside the inner hop's, in 15 cases (C, H, N and O), rev-vdW-DF2 was off by a mean 0.24 eV (18% of their mean size), and by 34% in the changes between them, which missed our mark. The first figure is 17% in RPBE, 19% in BEEF-vdW and 19% in r²SCAN+rVV10."], "members": [{"member": "C49-TiSi₂(021)", "note": "The shallow state has one of the film's atoms 1.2 Å off its site, so its energy includes that rearrangement. The shallow state isn't the lowest that was found. A structure with one of the film's atoms moved by over 1.5 Å lies 2.64 eV lower, in rev-vdW-DF2 on the structures' mesh, and such structures weren't sought for themselves. The deep state isn't the lowest that was found. A structure with one of the film's atoms moved by over 1.5 Å lies 3.66 eV lower, in rev-vdW-DF2 on the structures' mesh, and such structures weren't sought for themselves.", "rev-vdW-DF2": 2.84, "RPBE": 2.76, "BEEF-vdW": 2.84, "r²SCAN+rVV10": 3.14}, {"member": "IrSi(011)", "note": "The shallow state isn't the lowest that was found. A structure with one of the film's atoms moved by over 1.5 Å lies 1.47 eV lower, in rev-vdW-DF2 on the structures' mesh, and such structures weren't sought for themselves. The deep state has a whole plane of the film shifted sideways by 0.4 Å, so its energy may depend on the slab's size. The top before the shallow state has a whole plane of the film shifted sideways by 0.4 Å, so its energy may depend on the slab's size. The top before the shallow state may be too high, as another route couldn't be settled in DFT. Its proposed saddle didn't converge. The top before the deep state has a whole plane of the film shifted sideways by 0.4 Å, so its energy may depend on the slab's size.", "rev-vdW-DF2": 1.24, "RPBE": 1.29, "BEEF-vdW": 1.29, "r²SCAN+rVV10": 1.49}, {"member": "Mo₃Si(110)", "note": "The shallow state has one of the film's atoms 1.5 Å off its site, so its energy includes that rearrangement. The shallow state isn't the lowest that was found. A structure with one of the film's atoms moved by over 1.5 Å lies 0.83 eV lower, in rev-vdW-DF2 on the structures' mesh, and such structures weren't sought for themselves. The deep state isn't the lowest that was found. A structure with one of the film's atoms moved by over 1.5 Å lies 1.36 eV lower, in rev-vdW-DF2 on the structures' mesh, and such structures weren't sought for themselves.", "rev-vdW-DF2": 2.55, "RPBE": 2.51, "BEEF-vdW": 2.55, "r²SCAN+rVV10": 2.67}, {"member": "Nb(110)", "note": "The shallow state has one of the film's atoms 1.3 Å off its site, so its energy includes that rearrangement.", "rev-vdW-DF2": 1.9, "RPBE": 1.81, "BEEF-vdW": 1.85, "r²SCAN+rVV10": 2.0}, {"member": "Pd(111)", "note": "The shallow state has one of the film's atoms 1.4 Å off its site, so its energy includes that rearrangement.", "rev-vdW-DF2": 1.64, "RPBE": 1.35, "BEEF-vdW": 1.38, "r²SCAN+rVV10": 1.68}, {"member": "Rh(111)", "note": "The shallow state has one of the film's atoms 1.5 Å off its site, so its energy includes that rearrangement. The top before the deep state is mainly a motion of other atoms than the one that goes in, so its prefactors are rough.", "rev-vdW-DF2": 2.85, "RPBE": 2.47, "BEEF-vdW": 2.55, "r²SCAN+rVV10": 2.85}, {"member": "RuAl(100)", "note": "The shallow state has one of the film's atoms 1.4 Å off its site, so its energy includes that rearrangement. The shallow state isn't the lowest that was found. A structure with one of the film's atoms moved by over 1.5 Å lies 1.85 eV lower, in rev-vdW-DF2 on the structures' mesh, and such structures weren't sought for themselves.", "rev-vdW-DF2": 1.13, "RPBE": 1.04, "BEEF-vdW": 1.08, "r²SCAN+rVV10": 1.26}, {"member": "Ta(110)", "note": "The shallow state has one of the film's atoms 1.2 Å off its site, so its energy includes that rearrangement.", "rev-vdW-DF2": 1.92, "RPBE": 1.85, "BEEF-vdW": 1.89, "r²SCAN+rVV10": 2.07}, {"member": "Ti(0001)", "note": "The clean slab is 0.02 eV lower with spin in rev-vdW-DF2, with a moment of 5.1 μB. Every method's energy includes that gain, and the structure wasn't relaxed with it. The deep state is 0.02 eV lower with spin in rev-vdW-DF2, with a moment of 6.4 μB. Every method's energy includes that gain, and the structure wasn't relaxed with it. The top before the shallow state has a whole plane of the film shifted sideways by 0.3 Å, so its energy may depend on the slab's size. The top before the shallow state is mainly a motion of other atoms than the one that goes in, so its prefactors are rough.", "rev-vdW-DF2": 1.34, "RPBE": 1.37, "BEEF-vdW": 1.35, "r²SCAN+rVV10": 1.59}, {"member": "Ti₅Si₃(0001)", "rev-vdW-DF2": 3.58, "RPBE": 3.47, "BEEF-vdW": 3.55, "r²SCAN+rVV10": 3.81}, {"member": "γ-TiAl(110)", "note": "The shallow state isn't the lowest that was found. A structure with one of the film's atoms moved by over 1.5 Å lies 0.06 eV lower, in rev-vdW-DF2 on the structures' mesh, and such structures weren't sought for themselves. The deep state isn't the lowest that was found. A structure with one of the film's atoms moved by over 1.5 Å lies 0.59 eV lower, in rev-vdW-DF2 on the structures' mesh, and such structures weren't sought for themselves.", "rev-vdW-DF2": 2.32, "RPBE": 2.29, "BEEF-vdW": 2.3, "r²SCAN+rVV10": 2.49}], "agreement": {"margin": 0.05, "all methods": {"on_each_member's_sign": {"agree": 11, "disagree": 0}, "on_each_pair's_order": {"agree": 51, "disagree": 0, "too_close_to_tell": 4}}, "RPBE against rev-vdW-DF2": {"on_each_member's_sign": {"agree": 11, "disagree": 0}, "on_each_pair's_order": {"agree": 51, "disagree": 0, "too_close_to_tell": 4}, "mean_difference": -0.1, "mean_absolute_difference_as_percent_of_the_mean_size": 5.4, "mean_absolute_difference_in_changes_between_members_as_percent_of_their_mean_size": 14.9}, "BEEF-vdW against rev-vdW-DF2": {"on_each_member's_sign": {"agree": 11, "disagree": 0}, "on_each_pair's_order": {"agree": 51, "disagree": 0, "too_close_to_tell": 4}, "mean_difference": -0.0618, "mean_absolute_difference_as_percent_of_the_mean_size": 3.4, "mean_absolute_difference_in_changes_between_members_as_percent_of_their_mean_size": 12.2}, "r²SCAN+rVV10 against rev-vdW-DF2": {"on_each_member's_sign": {"agree": 11, "disagree": 0}, "on_each_pair's_order": {"agree": 53, "disagree": 0, "too_close_to_tell": 2}, "mean_difference": 0.158, "mean_absolute_difference_as_percent_of_the_mean_size": 7.5, "mean_absolute_difference_in_changes_between_members_as_percent_of_their_mean_size": 12.0}}}]}